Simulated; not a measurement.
{"formula": "AgZn8", "space_group": "C2/m", "property": "relaxed structure and formation energy", "method": {"name": "r²SCAN", "program": "dft", "known_error": "On alloys and other crystals with few anions or none in our tests, it missed measured formation enthalpies by 0.05 eV per atom and volumes by 1.5% on average. Its competing phases and elements may have used any of our builds. Put on one zero, their energies agreed within 0.13 meV per atom in nine of ten, but about one magnetic run in fifty ended in another state."}, "notes": ["The hull is built from a list of measured and predicted phases of these elements, in the same method. Most of those were relaxed by a learned potential and then loosely by DFT, which in a few left the potential's cell as it was.", "In our tests the cohesive energies of 22 transition metals missed by 0.4 eV per atom on average, and a compound carries its elements' errors in proportion.", "The states at the Fermi level are averaged over about 0.1 eV.", "A label such as Zn1 counts that element's sites, in the structure's order.", "The formation energy is relative to fcc Ag and hcp Zn."], "structure": {"cell": {"a": 4.786, "b": 8.32, "c": 6.689, "beta": 103.81}, "sites": [["Ag", "2a", 0, 0, 0], ["Zn", "4g", 0, 0.3336, 0], ["Zn", "4i", 0.2258, 0, 0.6619], ["Zn", "8j", 0.2184, 0.3305, 0.6635]], "relaxed_in": "r²SCAN", "before_relaxation": {"source": "a calculated one from the Alexandria database", "space_group": "P-1", "cell": {"a": 4.691, "b": 4.804, "c": 6.907, "alpha": 90.41, "beta": 93.69, "gamma": 115.88}, "sites": [["Ag", "1a", 0, 0, 0], ["Zn", "2i", 0.0122, 0.3475, 0.3336], ["Zn", "2i", 0.3233, 0.3226, 0.6681], ["Zn", "2i", 0.3335, 0.6626, 0.9996], ["Zn", "2i", 0.348, 0.0124, 0.3357]]}}, "values": {"formation_energy_eV_per_atom": -0.011, "energy_above_hull_meV_per_atom": 10, "cohesive_energy_eV_per_atom": 1.64, "band_gap_eV": 0.0, "states_at_fermi_level_per_eV_per_atom": 0.21, "unenhanced_sommerfeld_coefficient_mJ_per_K2_per_mol_of_atoms": 0.49, "density_g_per_cm3": 8.1, "volume_Å3_per_atom": 14.37, "magnetic_order": "none", "dimensions_of_bonding": 3, "is_polar": false, "nearest_neighbours_Å": {"Zn–Zn": 2.64, "Ag–Zn": 2.72}, "neighbours": {"Ag": "12 Zn at 2.72 to 2.78 Å [cuboctahedron]", "Zn1": "9 Zn (4 at 2.70, 2 at 2.71 and 3 at 2.77 Å) and 3 Ag (2 at 2.76 and 1 at 2.78 Å) [cuboctahedron]", "Zn2": "11 Zn at 2.66 to 2.81 Å and 1 Ag at 2.73 Å [anticuboctahedron]", "Zn3": "11 Zn at 2.64 to 2.82 Å and 1 Ag at 2.72 Å [anticuboctahedron]"}, "lowest_mixture_of_other_formulas": [{"formula": "AgZn5", "space_group": "P-62m", "share_of_atoms": 0.667, "formation_energy_eV_per_atom": -0.032, "structure_is_from": "OQMD"}, {"formula": "Zn", "share_of_atoms": 0.333}], "energy_above_that_mixture_meV_per_atom": 10}, "notes_on_the_results": {"notes": ["DFT reaches this structure both by itself and after a learned potential has taken the relaxation's first steps. No distortion of lower symmetry was looked for, except any that an order of spins or orbitals brings, so the crystal may be unstable against one.", "The crystal's relaxation began in space group P-1 with 9 atoms in the primitive cell, and ended within 0.03 Å of the higher symmetry of space group C2/m.", "Another structure of this formula, one from Alexandria in space group C2/m too but with its atoms arranged differently, lies 30 meV per atom above the crystal.", "No lower state came from starting with parallel spins."]}, "run_times": {"relaxation_and_ground_state": ["The learned potential PET-MAD, first guess at the structure, which DFT may not use (9 atoms): 12 s on 4 vCPUs (AMD EPYC).", "r²SCAN single point, 2 runs (9 atoms, 75 k-points, spin-polarised): 12 to 13 s each on 4 vCPUs (AMD EPYC).", "r²SCAN single point, 3 runs (9 atoms, 320 k-points, light settings): from 8 s to 12 s (spin-polarised) on 16 vCPUs (AMD EPYC), summing to 31 s.", "r²SCAN relaxation, 6 runs (9 atoms): from 11 s (120 k-points, 7 steps) to 67 s (320 k-points, 18 steps) on 16 vCPUs (AMD EPYC), summing to 2.9 min.", "r²SCAN single point with band energies (9 atoms, 360 k-points, bands at 916 k-points): 21 s on 16 vCPUs (AMD EPYC).", "Together these used 62 vCPU-minutes."]}}